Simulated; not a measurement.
{"formula": "Sr3PN", "space_group": "Pm-3m", "property": "Seebeck coefficient against doping and temperature", "of": {"carriers": "electrons"}, "method": {"name": "Boltzmann equation at a constant relaxation time, on r²SCAN's bands with spin–orbit coupling and without rVV10", "program": "The DFT code and BoltzTraP2 26.3.1", "known_error": "In our tests on 18 doped crystals with gaps under 1 eV in r²SCAN, it missed 76 measured coefficients by 24 μV/K in the median, and nine in ten by under 100."}, "notes": ["BoltzTraP2 interpolated the bands from 62 k-points that symmetry leaves distinct, and misses further points near the edges by about 1 meV.", "Each mass is that of one parabolic band with as many electrons and the same conductivity or Seebeck coefficient. Those are of the electrons alone, and count the undoped crystal's own among them.", "While one sign of carrier conducts, the coefficient depends on how the relaxation time changes with energy, and not on its length. The second set of values has scattering in proportion to the density of states, which in doped crystals missed measurements by more, nearly always falling short, and sometimes had the wrong sign.", "The highest power factor is sought among the dopings of 10¹⁷ to 10²¹ per cm³ that give the coefficient the carriers' own sign, and leave the Fermi level within 0.5 eV of the gap.", "Doping only moves the Fermi level in the static crystal's bands, which is crude at 10²¹ per cm³. Phonon drag and polarons are left out, and whether the crystal can be so doped or so heated isn't calculated."], "caution": "Some of these results are doubtful; see the notes after them.", "structure": {"cell": {"a": 5.03}, "sites": [["Sr", "3c", 0, 0.5, 0.5], ["P", "1a", 0, 0, 0], ["N", "1b", 0.5, 0.5, 0.5]], "relaxed_in": "r²SCAN+rVV10", "starting_structure": "a calculated one from the Materials Project"}, "values": {"net_doping_per_cm3": [1e+18, 1e+19, 1e+20, 1e+21], "seebeck_coefficient_microvolt_per_K": {"300 K": [-430, -237, -83, -23], "600 K": [-523, -327, -149, -47], "900 K": [-381, -381, -198, -71]}, "seebeck_coefficient_with_scattering_by_density_of_states_microvolt_per_K": {"300 K": [-376, -188, -50, -7], "600 K": [-466, -272, -101, -17], "900 K": [-428, -323, -143, -29]}, "conductivity_over_relaxation_time_1e18_per_ohm_m_s": {"300 K": [0.073, 0.73, 6.7, 51], "600 K": [0.068, 0.68, 6.4, 51], "900 K": [0.097, 0.64, 6.1, 50]}, "undoped_seebeck_coefficient_microvolt_per_K": {"600 K": -139, "900 K": -108}, "undoped_seebeck_coefficient_with_scattering_by_density_of_states_microvolt_per_K": {"600 K": -416, "900 K": -319}, "undoped_conductivity_over_relaxation_time_1e18_per_ohm_m_s": {"600 K": 0.0028, "900 K": 0.068}, "undoped_carriers_of_each_sign_per_cm3": {"600 K": 2.5e+16, "900 K": 6.5e+17}, "fermi_level_above_the_conduction_band_bottom_eV": {"300 K": [-0.06, 0.0, 0.12, 0.47], "600 K": [-0.18, -0.06, 0.1, 0.47], "900 K": [-0.31, -0.15, 0.06, 0.46]}, "conductivity_mass_in_electron_masses": {"300 K": [0.38, 0.39, 0.42, 0.55], "600 K": [0.41, 0.42, 0.44, 0.55], "900 K": [0.44, 0.44, 0.46, 0.56]}, "seebeck_mass_in_electron_masses": {"300 K": [0.61, 0.61, 0.63, 0.78], "600 K": [0.63, 0.63, 0.65, 0.8], "900 K": [0.66, 0.66, 0.68, 0.82]}, "highest_power_factor_over_relaxation_time_1e10_W_per_m_K2_s": {"300 K": 5.2, "600 K": 14, "900 K": 27}, "doping_at_that_power_factor_per_cm3": {"300 K": 4e+19, "600 K": 1e+20, "900 K": 3e+20}, "seebeck_coefficient_at_that_power_factor_microvolt_per_K": {"300 K": -131, "600 K": -128, "900 K": -123}, "gap_of_these_bands_eV": 0.79}, "ground_state": {"method": "r²SCAN+rVV10", "program": "dft", "energy_above_hull_meV_per_atom": 61, "magnetic_order": "none"}, "notes_on_the_results": {"notes": ["The undoped crystal's own electrons and holes change the coefficient by 10 μV/K or more up to 10¹⁸ per cm³ at 900 K, and the second set's often at heavier doping and lower temperature too. Those values hang on the gap, and on giving electrons and holes the same relaxation time. r²SCAN usually makes a gap too narrow. HSE06 gives these bands a gap of 1.29 eV.", "The bands have a gap of 0.79 eV, against a gap of 0.80 eV without spin–orbit coupling.", "Within 0.3 eV of their bottom, the conduction bands have minima at Γ (one valley, shared by 2 bands).", "The undoped values hang on the gap, and the coefficient above all on the assumption that electrons and holes have the same relaxation time. At 600 K they hold only for a perfect crystal, since a real one's defects can outnumber so few carriers. At 300 K the gap is too wide for the sums to give them.", "The remaining notes are on the crystal's structure and ground state.", "The crystal lies 61 meV per atom above another structure of this formula, one from our own calculations in space group Pnma.", "At its size, the gap in r²SCAN+rVV10 is typically 20 to 40% too narrow, by our tests, and can be under half the real one."]}, "run_times": {"this_property": ["r²SCAN single point, 2 runs (5 atoms): 5 s (5×5×5 k-mesh) and 7 s (500 k-points) on 4 vCPUs (AMD EPYC).", "r²SCAN single point with band energies, 2 runs (5 atoms, 256 k-points): 6 s (bands at 2 k-points) and 8 s (bands at 44 k-points) on 4 vCPUs (AMD EPYC).", "r²SCAN+SOC single point with band energies, 3 runs (5 atoms, 128 k-points): from 17 s (bands at 17 k-points) to 28 s (bands at 41 k-points) on 4 vCPUs (Intel Xeon), summing to 69 s.", "BoltzTraP2, band interpolation and Boltzmann transport (5 atoms, 12 bands, 62 irreducible k-points): 4 s on 4 vCPUs (AMD EPYC).", "BoltzTraP2, band interpolation and search for valleys (5 atoms, 12 bands, 62 irreducible k-points): 3 s on 4 vCPUs (AMD EPYC).", "Together these used 6.8 vCPU-minutes."]}}